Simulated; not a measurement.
{"formula": "W2OF8", "space_group": "P2/c", "property": "relaxed structure and formation energy", "method": {"name": "r²SCAN+U+rVV10 (U = 3 eV on W)", "program": "dft", "known_error": "On oxides and halides with a U in our tests, it missed measured formation enthalpies by 0.03 eV per atom and volumes by 2% on average; but in 131 F-rich crystals, r²SCAN+rVV10, mostly without a U, made every volume smaller than the measured one, by 6% on average. Its competing phases and elements may have used any of our builds. Put on one zero, their energies agreed within 0.13 meV per atom in nine of ten, but about one magnetic run in fifty ended in another state."}, "notes": ["The values with spin–orbit coupling rest on a further run, with no atom moved and the spins started along c. All the others leave it out.", "The hull is built from a list of measured and predicted phases of these elements, in the same method. Most of those were relaxed by a learned potential and then loosely by DFT, which in a few left the potential's cell as it was.", "The energies of the metals with a U, and of O₂, F₂ and Cl₂, each have a shift that is fitted to measured formation enthalpies.", "In our tests on fluorides of Cr and Co, the method favoured the metal's higher valence by about 0.2 eV per metal atom, which bears on the energy above the hull.", "A label such as W1 counts that element's sites, in the structure's order.", "The formation energy is relative to W's fitted energy, O₂'s fitted energy and F₂'s fitted energy.", "Its gap is called direct or indirect in the zone of the magnetic cell, which is twice as large as the crystal's primitive cell and folds its bands.", "The formation energy isn't corrected for spin–orbit coupling.", "The magnetic orders were compared without spin–orbit coupling, which is strong on W, and can change which is lowest.", "r²SCAN+U+rVV10 can choose the wrong magnetic order, or give one to a crystal that really has none."], "caution": "Some of these results are doubtful; see the notes after them.", "structure": {"cell": {"a": 8.161, "b": 4.956, "c": 15.632, "beta": 108.61}, "sites": [["W", "4g", 0.0104, 0.0553, 0.1544], ["W", "4g", 0.4052, 0.2386, 0.6195], ["O", "4g", 0.2046, 0.0955, 0.6185], ["F", "2e", 0, 0.7675, 0.25], ["F", "2f", 0.5, 0.9088, 0.25], ["F", "4g", 0.0271, 0.3859, 0.1016], ["F", "4g", 0.152, 0.1181, 0.9411], ["F", "4g", 0.1627, 0.1863, 0.2796], ["F", "4g", 0.3381, 0.3866, 0.5076], ["F", "4g", 0.3669, 0.5496, 0.6757], ["F", "4g", 0.365, 0.3569, 0.8488], ["F", "4g", 0.4883, 0.0776, 0.0862]], "relaxed_in": "r²SCAN+U+rVV10 (U = 3 eV on W)", "before_relaxation": {"source": "a calculated one from the Materials Project", "space_group": "P2/c", "cell": {"a": 9.235, "b": 5.508, "c": 15.977, "beta": 105.66}, "sites": [["W", "4g", 0.0205, 0.0779, 0.1569], ["W", "4g", 0.388, 0.1914, 0.6239], ["O", "4g", 0.2109, 0.0672, 0.6324], ["F", "2e", 0, 0.8131, 0.25], ["F", "2f", 0.5, 0.93, 0.25], ["F", "4g", 0.0411, 0.3802, 0.1024], ["F", "4g", 0.1123, 0.0977, 0.9364], ["F", "4g", 0.1462, 0.2, 0.2803], ["F", "4g", 0.3129, 0.3286, 0.5143], ["F", "4g", 0.3676, 0.4748, 0.6862], ["F", "4g", 0.4162, 0.3019, 0.8766], ["F", "4g", 0.4497, 0.1099, 0.0887]]}}, "values": {"formation_energy_eV_per_atom": -2.621, "energy_above_hull_meV_per_atom": 55, "band_gap_eV": 2.04, "gap_is_direct": true, "least_direct_gap_eV": 2.04, "density_g_per_cm3": 5.94, "volume_Å3_per_atom": 13.62, "magnetic_order": "antiferromagnetic", "kind_of_order_is_decided_in_this_method": true, "net_moment_μB_per_formula_unit": 0.0, "band_gap_with_spin_orbit_eV": 1.9, "dimensions_of_bonding": 1, "is_polar": false, "nearest_neighbours_Å": {"W–O": 1.78, "W–F": 1.81}, "neighbours": {"W1": "5 F at 1.86 to 2.10 Å and 1 O at 1.99 Å [WF₅O octahedron, uneven bonds, angles 71 to 101°]", "W2": "1 O at 1.78 Å and 5 F at 1.81 to 2.07 Å [WOF₅ octahedron, uneven bonds, angles 80 to 99°]", "O": "2 W at 1.78 and 1.99 Å (164° apart)", "F1 and F5": "2 W at 2.06 to 2.10 Å (94° apart)", "F2": "2 W at 2.07 Å (139° apart)", "F3, F4, F6, F7, F8 and F9": "1 W at 1.81 to 1.87 Å"}, "shortest_distances_of_other_pairs_Å": {"W–W": 3.05}, "lowest_mixture_of_other_formulas": [{"formula": "WOF3", "space_group": "P2_12_12_1", "share_of_atoms": 0.455, "formation_energy_eV_per_atom": -2.602, "structure_is_from": "the Materials Project"}, {"formula": "WF6", "space_group": "Pnma", "share_of_atoms": 0.424, "formation_energy_eV_per_atom": -2.804, "structure_is_from": "the Materials Project"}, {"formula": "WF3", "space_group": "R-3c", "share_of_atoms": 0.121, "formation_energy_eV_per_atom": -2.501, "structure_is_from": "our own calculations"}], "energy_above_that_mixture_meV_per_atom": 55}, "notes_on_the_results": {"notes": ["DFT reaches this structure both by itself and after a learned potential has taken the relaxation's first steps. No distortion of lower symmetry was looked for, except any that an order of spins or orbitals brings, so the crystal may be unstable against one.", "The crystal's relaxation moved far from the starting structure.", "Through its 1 O and 5 F, W1 shares a face with 1 W, and a corner with 1 W (W–O–W 164°). Through its 1 O and 5 F, W2 shares corners with 2 W (W–O/F–W 139 to 164°).", "The strongest bonds, judged by their lengths, form chains, and the shortest contact between those is F–F at 2.66 Å.", "Occupations of the d shells' natural orbitals, out of 1 for each spin, with U = 3 eV on W: W1, majority 0.94, 0.93, 0.29, 0.27, 0.22 and minority 0.27, 0.26, 0.19, 0.14 × 2; W2, majority 0.43, 0.41, 0.36, 0.32, 0.27 and minority 0.36, 0.32, 0.30 × 2, 0.26.", "The electrons with a U may settle in several states, and this is the lowest that a search found in this cell.", "A U works against bonds between atoms of Mo or W, and favours moments in their place. In our tests the U stretched the Mo–Mo pairs of four halides 0.6 to 0.7 Å beyond their measured lengths, which r²SCAN alone missed by 0.2 to 0.3. It stretched two other crystals' by 0.2, and left several as they were. In this crystal, atoms of Mo or W have moments, and their polyhedra share edges or faces. Not all such neighbours really bond. But if these do, their moments, their couplings and the gap may be false, and a form with shorter bonds may be more stable. An oxide may also seem much more stable than it is: of 36 with such moments, the U lowered the energy above the hull in 28, and by over 100 meV per atom in 11.", "Its band edges weren't searched for again with spin–orbit coupling, so its gap with that may be too wide.", "The gap in r²SCAN+U+rVV10 may be too narrow, but a U on Mo or W can also open a gap in a crystal that is really a metal."]}, "run_times": {"relaxation_and_ground_state": ["The learned potential PET-MAD, first guess at the structure, which DFT may not use (44 atoms): 13 s on 4 vCPUs (Intel Xeon).", "r²SCAN+U+rVV10 single point, 8 runs (spin-polarised): from 14 s (44 atoms, 12 k-points) to 33 s (44 atoms, 18 k-points) on 16 vCPUs, summing to 3.2 min.", "r²SCAN+U+rVV10 single point (44 atoms, 36 k-points, spin-polarised, light settings): 4 s on one H100 GPU.", "r²SCAN+U+rVV10 single point (88 atoms, 4 k-points, spin-polarised, light settings): 42 s on 4 vCPUs (Intel Xeon 6975P-C).", "r²SCAN+U+rVV10 search for the lowest filling of the orbitals, 4 runs (spin-polarised, light settings): from 48 s (88 atoms, 4 k-points) to 7.9 min (44 atoms, 4 k-points) on 16 vCPUs, summing to 18 min.", "r²SCAN+U+rVV10 relaxation, 4 runs (spin-polarised): from 6 s (88 atoms, 32 k-points, 2 steps) to 8 s (44 atoms, 18 k-points, 13 steps) on one H100 GPU, summing to 29 s.", "r²SCAN+U+rVV10 relaxation, 8 runs: from 13 s (44 atoms, 12 k-points, spin-polarised, 2 steps) to 2.7 min (44 atoms, 12 k-points, spin-polarised, 14 steps) on 16 vCPUs, summing to 8.7 min.", "r²SCAN+U+rVV10 single point, 55 runs (light settings): from 8 s (88 atoms, 4 k-points, spin-polarised) to 3.5 min (44 atoms, 60 k-points, spin-polarised) on 16 vCPUs, summing to 40 min.", "r²SCAN+U+rVV10 relaxation, 5 runs (spin-polarised): from 33 s (44 atoms, 64 k-points, 2 steps) to 5.9 min (88 atoms, 12 k-points, 14 steps) on 16 vCPUs, summing to 10 min.", "r²SCAN+U+rVV10 single point with band energies, 3 runs (88 atoms, spin-polarised): from 26 s (6 k-points, bands at 11 k-points) to 5.7 min (36 k-points, bands at 50 k-points) on 16 vCPUs, summing to 9.9 min.", "r²SCAN+U+rVV10+SOC single point with band energies (88 atoms, 6 k-points, bands at 11 k-points): 6.4 min on 16 vCPUs (Intel Xeon).", "Together these used 26 vCPU-hours and 33 s of an H100."]}}